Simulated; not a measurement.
{"material": "amorphous Ta₆₀La₂₄Al₁₆ oxide", "nominal_atomic_percent": {"Al": 5.16, "La": 7.74, "O": 67.74, "Ta": 19.35}, "how_its_cells_were_made": "The learned potential PET-MAD-S 1.6 cooled 6 melts of about 99 atoms (starting temperature 3900 to 4400 K) at 85 to 97 K/ps, with its pressure corrected to DFT's, to 45% of their starting temperature, and then to 300 K in a few ps. VASP, in r²SCAN+rVV10 without spin, then relaxed each glass's atoms and volume at 0 K. Springs kept the hot anions from pairing. So fast a quench leaves more disorder than a real glass has, and the composition may really crystallise or unmix.", "cell": "Number 4 of 6. One cell's values scatter about the glass's.", "atoms_in_the_cell": {"Al": 5, "La": 8, "O": 67, "Ta": 19}, "structure": {"method": "A learned potential's quench, last relaxed in r²SCAN+rVV10 by our DFT code.", "cubic_cell_side_angstrom": 11.063, "positions_angstrom": {"Al": [[6.15, 0.39, 9.63], [8.53, 3.85, 2.42], [6.37, 1.91, 1.14], [0.23, 7.0, 7.08], [7.97, 6.26, 7.0]], "La": [[7.82, 8.29, 9.87], [3.67, 3.58, 10.78], [8.18, 4.65, 10.35], [0.56, 1.02, 1.1], [5.06, 8.17, 5.46], [3.35, 4.85, 6.8], [8.88, 6.74, 4.31], [9.9, 3.47, 7.03]], "O": [[3.84, 6.18, 4.79], [9.99, 0.27, 2.79], [4.72, 10.61, 6.44], [9.48, 5.08, 1.49], [2.31, 8.99, 9.51], [5.88, 1.86, 10.52], [10.28, 4.44, 9.1], [7.06, 7.1, 5.76], [4.71, 2.03, 1.81], [0.99, 5.25, 2.67], [5.84, 7.96, 3.0], [4.64, 10.51, 9.8], [1.14, 7.71, 0.52], [3.67, 1.21, 4.51], [7.55, 4.98, 3.48], [9.63, 6.86, 6.63], [4.04, 7.41, 7.63], [2.39, 4.0, 4.51], [0.6, 10.75, 9.88], [6.37, 10.21, 4.56], [10.52, 4.77, 4.82], [8.31, 9.1, 2.91], [3.97, 2.46, 6.91], [1.67, 2.12, 2.9], [6.61, 2.2, 5.89], [5.48, 7.4, 10.07], [10.48, 9.22, 4.56], [7.71, 3.35, 8.36], [6.18, 1.01, 7.97], [2.32, 10.35, 0.74], [9.84, 9.28, 9.11], [1.14, 9.76, 2.86], [10.83, 2.18, 5.09], [0.54, 7.2, 8.84], [9.86, 1.52, 10.76], [1.62, 11.04, 5.77], [2.93, 5.97, 9.71], [2.47, 7.32, 2.68], [7.17, 6.4, 0.57], [6.57, 9.08, 0.82], [7.19, 9.66, 7.25], [10.15, 2.92, 2.68], [10.46, 7.43, 2.59], [2.6, 0.46, 8.13], [7.44, 3.27, 1.18], [7.98, 2.64, 3.83], [5.71, 4.5, 6.48], [0.98, 5.38, 7.17], [2.06, 3.72, 8.84], [9.73, 1.23, 7.93], [0.94, 4.98, 0.08], [8.15, 4.71, 6.04], [5.01, 3.69, 3.99], [4.54, 10.21, 2.35], [9.9, 7.1, 10.8], [4.98, 4.03, 8.92], [8.55, 0.46, 5.44], [7.04, 0.54, 2.0], [10.37, 9.62, 0.71], [2.54, 1.58, 10.71], [3.09, 4.04, 1.96], [4.63, 5.89, 1.93], [7.79, 10.83, 9.82], [7.73, 6.29, 8.69], [3.1, 9.16, 4.23], [3.87, 8.17, 0.67], [1.27, 8.04, 6.14]], "Ta": [[0.34, 8.72, 10.18], [10.95, 6.24, 1.1], [0.96, 5.14, 9.22], [10.14, 9.34, 2.6], [6.45, 9.93, 2.58], [3.59, 2.55, 3.19], [2.81, 10.96, 9.89], [6.79, 0.01, 6.25], [3.35, 0.77, 6.37], [3.73, 7.6, 9.45], [3.12, 5.67, 3.12], [9.67, 0.25, 9.44], [2.97, 9.17, 2.09], [5.66, 7.3, 1.15], [0.56, 3.75, 3.76], [1.33, 9.43, 4.89], [9.43, 1.43, 4.13], [6.0, 3.0, 7.76], [6.69, 3.88, 4.87]]}}, "density": {"method": "The volume that VASP's r²SCAN+rVV10 gave after the learned potential's quench.", "known_error": "It was 4% from the measured density (root mean square) in 45 oxide glasses and dense films.", "g_per_cm3": 7.06}, "thermal_conductivity": {"method": "Calculated by the harmonic theory of Allen and Feldman, in r²SCAN+rVV10 without spin, by our plane-wave PAW DFT code. That relaxed the cell's atoms again at its volume, to 0.003 eV/Å, and found its force constants by perturbation theory, at 500 eV and Γ. They were interpolated to 4×4×4 wavevectors, with the long-ranged forces of the Born charges. A mode's diffusivity sums its couplings to the others by the heat flux, and we gave that sum's delta function a Gaussian's standard deviation of 1.1 meV, which is four spacings of the lower half of the modes. The modes have Bose–Einstein statistics, and the structure is frozen at every temperature. Anharmonicity, the long free paths of sound waves, any electrons' heat and a film's interfaces are left out.", "known_error": "It usually reads low, and it failed its check on films. For about 55 bulk oxide glasses at room temperature, it gave a median 0.8 of the measured value, and 0.65 to 1.1 for eight in ten. About a quarter of those were measured as diffusivities, which we multiplied by our own heat capacities. For 19 oxide and nitride films the median was 0.8 too, but that range was 0.5 to 1.6, and it predicted the changes between one laboratory's films no better than assuming none. In–Zn and In–Ga–Zn oxides read 0.45 to 0.75, and no oxide of Hf or Zr could be checked. Other temperatures are nearly unchecked, and the cold values can be much lower still, as Si₃N₄'s was at 100 K.", "at_300_k_w_per_m_k": 0.697, "along_x_y_and_z_at_300_k_w_per_m_k": [0.742, 0.639, 0.712], "by_temperature_w_per_m_k": {"100 K": 0.368, "150 K": 0.492, "200 K": 0.583, "250 K": 0.649, "300 K": 0.697, "400 K": 0.761, "500 K": 0.797, "600 K": 0.819}}, "dielectric_response": {"method": "Perturbation theory in r²SCAN+rVV10 by our DFT code, on a shifted 2×2×2 mesh, with the ions' part from the harmonic modes at Γ. One soft mode can dominate that part in a cell.", "known_error": "These weren't themselves checked against measurements. In 356 oxide cells both constants were a median 2% above those of a method in VASP, whose static constant erred by about 25% against measured oxides. That one was 1.6 to 1.8 times too high for five of nine films with much La or Zr, and only 0.4 to 0.6 of the four highest measured constants, those of Nb₂O₅, SrTa₂O₆, LaLuO₃ and a bismuth borate.", "electronic_dielectric_constant": 4.08, "static_dielectric_constant": 18.2, "mean_born_charges_e": {"Al": 3.05, "La": 4.42, "O": -2.38, "Ta": 5.73}}, "run_times": ["r²SCAN+rVV10 relaxation, perturbation theory with a field and Allen–Feldman sums in our DFT code (99 atoms): 674 s on 16 vCPUs (AMD EPYC)."]}